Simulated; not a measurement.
{"material": "amorphous Dy₂Ti₂O₇ on Ge₇Sn", "family": "amorphous insulators on silicon, germanium and other cubic channels", "design": {"channel": "Ge7Sn", "host": "Dy", "guest": "Ti", "share": 0.5, "nitrogen": 0}, "what": "one periodic stack of amorphous Dy₂Ti₂O₇ and Ge₇Sn(001), with two interfaces", "formula": "Dy24Sn12Ti24Ge76O100", "method": "A stack is periodic, with two abrupt interfaces on Ge₇Sn(001), and has no native oxide, interlayer, hydrogen or fixed charge. The insulator has just enough extra anions to take the electrons of the faces' cut bonds. The channel is an unstrained, ordered cell of eight atoms, and not a random alloy. The insulator was melted and quenched between the faces by the learned potential PET-MAD, with every mass set to 25 u, under restraints that keep the channel whole, its back bonds free of anions, the anions apart and the film unpolarised. Then r²SCAN relaxed it for up to about eight steps at one k-point, with the channel's inner planes held, and lined up the two sides by the potentials at their atoms. The insulator's edges are medians over 6 cells of the glass alone, which PET-MAD quenched and r²SCAN relaxed. They are from PBE0 with 1/ε∞ of exact exchange, in one snapshot of PET-MAD's zero-point and 300 K vibrations. The channel's edges are HSE06's at r²SCAN's lattice, with the valence edge raised as spin–orbit coupling raises r²SCAN's. The code is our DFT code, but for the channel's lattice and spin–orbit shift and the glass's ε∞, which are VASP's.", "check_against_measurements": {"summary": "This method failed its check, against internal photoemission from one group on 12 channels and photoemission from seven groups on silicon. Between channels, a change in the insulator's conduction edge over the channel's valence edge was 0.68 eV off (root mean square), where 0.5 was allowed and predicting no change gives 0.70. A change of insulator was 0.69 eV off for electrons, against 0.64, and 0.87 for holes, against 0.92. Without silica, both were about twice as far off as predicting no change. Against internal photoemission, the conduction edges of insulators other than silica lay 0.5 eV too low on silicon, on average, and 0.5 eV too high on germanium. Barriers for holes were 0.7 eV too high on average, and Al₂O₃'s and HfO₂'s on silicon 0.9 to 2.3 eV too high. Nine of the alloy channels weren't compared, SiGe among them. The channel's gap, which the barrier for electrons subtracts, is unchecked, as are the density, the permittivity and the bonds.", "properties": {}}, "known_limit": "Where our DFT code holds a lanthanide's 4f shell in the core, it uses pslibrary's PAW files with an added f projector. That projector was set by agreement with VASP, so a repeat in VASP isn't wholly independent.", "caveats": ["The potential feels no long-range field, and it sets where the ions near the interface end up, and so the interface's dipole. Melting eight pairs again in r²SCAN moved their mean barriers by up to 0.7 eV, and the standard errors leave that out.", "A stack has a gap if r²SCAN gives it over 0.3 eV at its one k-point. The others are averaged in, and the mean is unsound if they are the majority.", "The learned potential treated Dy as Y. DFT has Dy with its 4f shell in the core, so the edges leave out any 4f levels.", "By our own rule, a cell is partly crystallised if its cations' strongest Bragg peak is over half a perfect crystal's. Glassy ones have 0.15 to 0.4 of it, and some lie between.", "The hybrid's gaps of these glasses can miss those of real films by about 2 eV either way. Silica's is 9.9 eV against a measured 8.9 (Afanas'ev and Stesmans, 2000)."], "caution": "Some of these results are doubtful; see the notes after them.", "this_stack": {"electron_barrier_ev": 2.466, "hole_barrier_ev": 2.635, "r2scan_gap_at_one_k_point_ev": 0.509}, "mean_of_all_stacks": {"electron_barrier_ev": 2.353, "hole_barrier_ev": 2.746, "percent_with_a_gap": 90.0}, "partly_crystallised": false, "strongest_bragg_peak_of_the_cations": 0.295, "mean_atom_of_the_channel_faces": {"bonds_to_insulator_anions": 2.125, "bonds_to_insulator_cations": 0.0, "bonds_along_the_face": 0.0, "share_with_under_four_bonds": 0.0}, "largest_force_left_ev_angstrom": 0.066, "quench_ps": 14.1, "structure_from_learned_potential": {"lattice_angstrom": [[11.592, 0.0, 0.0], [0.0, 11.592, 0.0], [0.0, 0.0, 31.939]], "sites_fractional": [["Ge", 0.9857, 0.9871, 0.4602], ["Ge", 0.2801, 0.2701, 0.4726], ["Ge", 0.0084, 0.4344, 0.4727], ["Ge", 0.2831, 0.7952, 0.4609], ["Ge", 0.5128, 0.9805, 0.4591], ["Ge", 0.7504, 0.2917, 0.4503], ["Ge", 0.492, 0.4763, 0.4533], ["Ge", 0.7866, 0.7811, 0.4519], ["Ge", 0.1399, 0.362, 0.4158], ["Sn", 0.3855, 0.1303, 0.4174], ["Ge", 0.1309, 0.8857, 0.4137], ["Sn", 0.371, 0.6333, 0.4135], ["Ge", 0.6268, 0.3902, 0.4011], ["Sn", 0.8717, 0.1307, 0.4124], ["Ge", 0.6371, 0.8768, 0.4077], ["Sn", 0.9037, 0.608, 0.4167], ["Ge", 0.008, 0.2537, 0.3656], ["Ge", 0.2519, 0.0055, 0.3664], ["Ge", 0.0085, 0.7555, 0.3663], ["Ge", 0.2451, 0.4982, 0.3663], ["Ge", 0.5039, 0.2537, 0.3634], ["Ge", 0.7496, 0.0022, 0.3622], ["Ge", 0.5075, 0.7536, 0.3643], ["Ge", 0.7573, 0.5136, 0.3619], ["Ge", 0.125, 0.125, 0.3191], ["Ge", 0.375, 0.375, 0.3191], ["Ge", 0.125, 0.625, 0.3191], ["Ge", 0.375, 0.875, 0.3191], ["Ge", 0.625, 0.125, 0.3191], ["Ge", 0.875, 0.375, 0.3191], ["Ge", 0.625, 0.625, 0.3191], ["Ge", 0.875, 0.875, 0.3191], ["Ge", 0.0041, 0.9959, 0.2752], ["Ge", 0.2459, 0.2541, 0.2752], ["Ge", 0.0041, 0.4959, 0.2752], ["Ge", 0.2459, 0.7541, 0.2752], ["Ge", 0.5041, 0.9959, 0.2752], ["Ge", 0.7459, 0.2541, 0.2752], ["Ge", 0.5041, 0.4959, 0.2752], ["Ge", 0.7459, 0.7541, 0.2752], ["Ge", 0.125, 0.375, 0.2283], ["Sn", 0.375, 0.125, 0.2283], ["Ge", 0.125, 0.875, 0.2283], ["Sn", 0.375, 0.625, 0.2283], ["Ge", 0.625, 0.375, 0.2283], ["Sn", 0.875, 0.125, 0.2283], ["Ge", 0.625, 0.875, 0.2283], ["Sn", 0.875, 0.625, 0.2283], ["Ge", 0.0041, 0.2541, 0.1815], ["Ge", 0.2459, 0.9959, 0.1815], ["Ge", 0.0041, 0.7541, 0.1815], ["Ge", 0.2459, 0.4959, 0.1815], ["Ge", 0.5041, 0.2541, 0.1815], ["Ge", 0.7459, 0.9959, 0.1815], ["Ge", 0.5041, 0.7541, 0.1815], ["Ge", 0.7459, 0.4959, 0.1815], ["Ge", 0.125, 0.125, 0.1376], ["Ge", 0.375, 0.375, 0.1376], ["Ge", 0.125, 0.625, 0.1376], ["Ge", 0.375, 0.875, 0.1376], ["Ge", 0.625, 0.125, 0.1376], ["Ge", 0.875, 0.375, 0.1376], ["Ge", 0.625, 0.625, 0.1376], ["Ge", 0.875, 0.875, 0.1376], ["Ge", 0.0125, 0.9919, 0.0923], ["Ge", 0.2446, 0.2528, 0.0928], ["Ge", 0.9964, 0.5044, 0.0939], ["Ge", 0.2461, 0.7512, 0.0922], ["Ge", 0.4998, 0.0002, 0.0926], ["Ge", 0.7493, 0.2512, 0.0932], ["Ge", 0.5067, 0.4949, 0.0929], ["Ge", 0.7452, 0.7529, 0.0913], ["Ge", 0.1195, 0.3813, 0.0515], ["Sn", 0.36, 0.1153, 0.0431], ["Ge", 0.1338, 0.8744, 0.0425], ["Sn", 0.3786, 0.6235, 0.046], ["Ge", 0.6277, 0.3727, 0.047], ["Sn", 0.8821, 0.1211, 0.0471], ["Ge", 0.6255, 0.8822, 0.0468], ["Sn", 0.8708, 0.6243, 0.0412], ["Ge", 0.9909, 0.2769, 0.0037], ["Ge", 0.2739, 0.9627, 0.9885], ["Ge", 0.9796, 0.7849, 0.9986], ["Ge", 0.243, 0.4879, 0.0035], ["Ge", 0.5218, 0.2289, 0.004], ["Ge", 0.7508, 0.9995, 0.9991], ["Ge", 0.4908, 0.7737, 0.0016], ["Ge", 0.763, 0.4648, 0.9958], ["O", 0.7186, 0.2439, 0.8971], ["O", 0.6438, 0.2523, 0.487], ["Dy", 0.1384, 0.3436, 0.7252], ["O", 0.8646, 0.882, 0.986], ["Dy", 0.6293, 0.0539, 0.6557], ["O", 0.5652, 0.3828, 0.6842], ["O", 0.2362, 0.7764, 0.6247], ["O", 0.0366, 0.1221, 0.882], ["O", 0.9895, 0.8871, 0.6202], ["O", 0.2547, 0.5373, 0.5496], ["O", 0.5106, 0.4016, 0.8317], ["O", 0.5768, 0.5107, 0.4995], ["Dy", 0.0951, 0.0235, 0.651], ["O", 0.3007, 0.5184, 0.6322], ["O", 0.0897, 0.7777, 0.5582], ["O", 0.9928, 0.0161, 0.792], ["O", 0.7851, 0.3256, 0.7638], ["O", 0.2846, 0.0305, 0.6576], ["Ti", 0.3393, 0.6375, 0.7494], ["O", 0.1482, 0.656, 0.7397], ["Ti", 0.6175, 0.9969, 0.835], ["O", 0.5253, 0.6872, 0.6428], ["O", 0.7623, 0.972, 0.5596], ["O", 0.8401, 0.7431, 0.5953], ["O", 0.2922, 0.2083, 0.902], ["O", 0.8751, 0.2149, 0.5384], ["Dy", 0.3824, 0.3643, 0.664], ["Dy", 0.892, 0.5217, 0.673], ["O", 0.0068, 0.68, 0.6594], ["O", 0.2316, 0.0058, 0.9394], ["Ti", 0.8252, 0.9123, 0.6054], ["Ti", 0.0384, 0.19, 0.5379], ["O", 0.7736, 0.6973, 0.6832], ["O", 0.2305, 0.3678, 0.7967], ["Ti", 0.6858, 0.6911, 0.6365], ["O", 0.4651, 0.1759, 0.6585], ["O", 0.1617, 0.6131, 0.8768], ["Dy", 0.1917, 0.6281, 0.6717], ["O", 0.8375, 0.0239, 0.6463], ["Dy", 0.9068, 0.8315, 0.7], ["O", 0.3178, 0.5714, 0.8225], ["O", 0.6947, 0.36, 0.5532], ["O", 0.2908, 0.4863, 0.7212], ["Dy", 0.5794, 0.8699, 0.5583], ["Ti", 0.0759, 0.6198, 0.9246], ["O", 0.0266, 0.3687, 0.527], ["O", 0.3482, 0.7337, 0.7036], ["Dy", 0.3465, 0.9927, 0.8798], ["O", 0.8825, 0.8821, 0.4764], ["O", 0.7146, 0.1602, 0.7067], ["Dy", 0.8841, 0.2157, 0.6388], ["Dy", 0.6615, 0.382, 0.6241], ["O", 0.9601, 0.5275, 0.9199], ["Ti", 0.1827, 0.4496, 0.8407], ["O", 0.8281, 0.959, 0.7376], ["O", 0.4915, 0.9713, 0.6982], ["Dy", 0.168, 0.9022, 0.7651], ["Ti", 0.9201, 0.4036, 0.7875], ["O", 0.4995, 0.2135, 0.5515], ["O", 0.8547, 0.3881, 0.4765], ["O", 0.0782, 0.9149, 0.7056], ["Ti", 0.4466, 0.5141, 0.8621], ["O", 0.6798, 0.8641, 0.6272], ["O", 0.3086, 0.3769, 0.9729], ["O", 0.7515, 0.6952, 0.9132], ["O", 0.7248, 0.9109, 0.8622], ["O", 0.827, 0.5446, 0.5353], ["O", 0.3229, 0.7764, 0.7857], ["Dy", 0.4182, 0.6026, 0.588], ["O", 0.4715, 0.5742, 0.7597], ["O", 0.012, 0.7614, 0.944], ["Ti", 0.6898, 0.6088, 0.5259], ["O", 0.306, 0.4258, 0.8811], ["Ti", 0.0331, 0.6431, 0.7764], ["Ti", 0.3815, 0.3447, 0.9246], ["Dy", 0.8356, 0.8584, 0.9134], ["Dy", 0.6748, 0.2921, 0.8231], ["Dy", 0.888, 0.1335, 0.7447], ["O", 0.2074, 0.233, 0.519], ["O", 0.7446, 0.0164, 0.9428], ["O", 0.1087, 0.7529, 0.8117], ["Dy", 0.367, 0.1267, 0.5955], ["O", 0.2761, 0.2817, 0.6165], ["O", 0.3964, 0.8721, 0.9755], ["O", 0.5453, 0.0607, 0.8919], ["O", 0.7097, 0.1111, 0.8137], ["O", 0.703, 0.1935, 0.6131], ["O", 0.718, 0.4778, 0.9432], ["O", 0.4092, 0.3702, 0.4867], ["Dy", 0.4634, 0.8979, 0.7645], ["O", 0.0433, 0.511, 0.813], ["O", 0.6965, 0.7432, 0.4961], ["O", 0.2438, 0.749, 0.5114], ["O", 0.3073, 0.2492, 0.7153], ["O", 0.0535, 0.5807, 0.5838], ["O", 0.09, 0.3493, 0.8757], ["O", 0.0352, 0.0579, 0.5061], ["Dy", 0.4117, 0.3916, 0.7698], ["Dy", 0.8802, 0.368, 0.9054], ["O", 0.0543, 0.2547, 0.9541], ["Dy", 0.1514, 0.412, 0.5993], ["O", 0.499, 0.4292, 0.5834], ["O", 0.5033, 0.2444, 0.9476], ["O", 0.4562, 0.9926, 0.8228], ["Ti", 0.6369, 0.1397, 0.9265], ["O", 0.0844, 0.443, 0.6672], ["O", 0.8694, 0.3551, 0.9818], ["Ti", 0.0472, 0.0014, 0.8454], ["O", 0.0581, 0.5732, 0.4888], ["O", 0.1972, 0.9764, 0.8347], ["O", 0.3205, 0.8039, 0.8758], ["O", 0.6112, 0.671, 0.5685], ["O", 0.5634, 0.2842, 0.7621], ["Ti", 0.1351, 0.2228, 0.9058], ["O", 0.9413, 0.5092, 0.7434], ["O", 0.902, 0.3824, 0.6012], ["O", 0.3123, 0.0134, 0.7457], ["O", 0.5522, 0.6269, 0.8706], ["O", 0.7965, 0.3567, 0.6776], ["O", 0.637, 0.1321, 0.9908], ["O", 0.5591, 0.6891, 0.9637], ["O", 0.0102, 0.1708, 0.6901], ["O", 0.5034, 0.9902, 0.6041], ["O", 0.0487, 0.1711, 0.5937], ["O", 0.2399, 0.9869, 0.5758], ["Ti", 0.1359, 0.6267, 0.5347], ["O", 0.9174, 0.7453, 0.7638], ["Ti", 0.8592, 0.3867, 0.5477], ["Ti", 0.9939, 0.7282, 0.6035], ["O", 0.0073, 0.2844, 0.7721], ["O", 0.5818, 0.0035, 0.5073], ["O", 0.4033, 0.794, 0.5728], ["Dy", 0.4122, 0.8441, 0.6497], ["Dy", 0.692, 0.1444, 0.544], ["Ti", 0.2494, 0.7179, 0.8398], ["Ti", 0.6299, 0.611, 0.9212], ["Ti", 0.2443, 0.8374, 0.5698], ["Dy", 0.828, 0.8845, 0.8001], ["O", 0.9539, 0.8854, 0.861], ["O", 0.8378, 0.3909, 0.8391], ["O", 0.1604, 0.5739, 0.97], ["O", 0.4883, 0.4621, 0.9169], ["Ti", 0.6719, 0.3038, 0.7199], ["O", 0.7409, 0.5466, 0.6265], ["O", 0.636, 0.8939, 0.7895], ["Ti", 0.5369, 0.3532, 0.5343], ["Ti", 0.3676, 0.0958, 0.6991], ["O", 0.404, 0.8804, 0.4771]]}, "structure_after_r2scan": {"lattice_angstrom": [[11.592, 0.0, 0.0], [0.0, 11.592, 0.0], [0.0, 0.0, 31.939]], "sites_fractional": [["Ge", 0.9845, 0.9777, 0.4583], ["Ge", 0.2776, 0.2623, 0.4698], ["Ge", 0.0022, 0.4302, 0.4698], ["Ge", 0.2808, 0.7862, 0.4591], ["Ge", 0.5134, 0.9678, 0.4582], ["Ge", 0.7448, 0.2808, 0.4486], ["Ge", 0.4894, 0.4665, 0.4524], ["Ge", 0.7863, 0.7711, 0.4508], ["Ge", 0.1376, 0.3565, 0.4158], ["Sn", 0.3893, 0.122, 0.4178], ["Ge", 0.1307, 0.8796, 0.4127], ["Sn", 0.37, 0.6244, 0.4131], ["Ge", 0.6255, 0.3847, 0.4004], ["Sn", 0.8705, 0.1232, 0.4121], ["Ge", 0.6378, 0.8681, 0.407], ["Sn", 0.9034, 0.6005, 0.4151], ["Ge", 0.0059, 0.25, 0.3651], ["Ge", 0.2508, 0.0029, 0.3657], ["Ge", 0.0058, 0.7516, 0.3653], ["Ge", 0.2409, 0.4934, 0.3654], ["Ge", 0.5012, 0.2508, 0.3626], ["Ge", 0.7464, 0.9982, 0.3616], ["Ge", 0.505, 0.7494, 0.3637], ["Ge", 0.7552, 0.5111, 0.3613], ["Ge", 0.125, 0.125, 0.3191], ["Ge", 0.375, 0.375, 0.3191], ["Ge", 0.125, 0.625, 0.3191], ["Ge", 0.375, 0.875, 0.3191], ["Ge", 0.625, 0.125, 0.3191], ["Ge", 0.875, 0.375, 0.3191], ["Ge", 0.625, 0.625, 0.3191], ["Ge", 0.875, 0.875, 0.3191], ["Ge", 0.0041, 0.9959, 0.2752], ["Ge", 0.2459, 0.2541, 0.2752], ["Ge", 0.0041, 0.4959, 0.2752], ["Ge", 0.2459, 0.7541, 0.2752], ["Ge", 0.5041, 0.9959, 0.2752], ["Ge", 0.7459, 0.2541, 0.2752], ["Ge", 0.5041, 0.4959, 0.2752], ["Ge", 0.7459, 0.7541, 0.2752], ["Ge", 0.125, 0.375, 0.2283], ["Sn", 0.375, 0.125, 0.2283], ["Ge", 0.125, 0.875, 0.2283], ["Sn", 0.375, 0.625, 0.2283], ["Ge", 0.625, 0.375, 0.2283], ["Sn", 0.875, 0.125, 0.2283], ["Ge", 0.625, 0.875, 0.2283], ["Sn", 0.875, 0.625, 0.2283], ["Ge", 0.0041, 0.2541, 0.1815], ["Ge", 0.2459, 0.9959, 0.1815], ["Ge", 0.0041, 0.7541, 0.1815], ["Ge", 0.2459, 0.4959, 0.1815], ["Ge", 0.5041, 0.2541, 0.1815], ["Ge", 0.7459, 0.9959, 0.1815], ["Ge", 0.5041, 0.7541, 0.1815], ["Ge", 0.7459, 0.4959, 0.1815], ["Ge", 0.125, 0.125, 0.1376], ["Ge", 0.375, 0.375, 0.1376], ["Ge", 0.125, 0.625, 0.1376], ["Ge", 0.375, 0.875, 0.1376], ["Ge", 0.625, 0.125, 0.1376], ["Ge", 0.875, 0.375, 0.1376], ["Ge", 0.625, 0.625, 0.1376], ["Ge", 0.875, 0.875, 0.1376], ["Ge", 0.0117, 0.993, 0.0921], ["Ge", 0.245, 0.251, 0.0931], ["Ge", 0.9969, 0.5038, 0.0939], ["Ge", 0.2447, 0.7508, 0.0925], ["Ge", 0.5001, 0.9992, 0.0923], ["Ge", 0.7489, 0.2514, 0.093], ["Ge", 0.5065, 0.495, 0.0932], ["Ge", 0.7455, 0.7519, 0.0912], ["Ge", 0.1193, 0.3792, 0.0519], ["Sn", 0.3617, 0.1168, 0.0419], ["Ge", 0.132, 0.8732, 0.0423], ["Sn", 0.3754, 0.6208, 0.0461], ["Ge", 0.6272, 0.3732, 0.0465], ["Sn", 0.8798, 0.12, 0.0458], ["Ge", 0.6251, 0.8797, 0.0463], ["Sn", 0.8707, 0.6225, 0.04], ["Ge", 0.9895, 0.277, 0.0041], ["Ge", 0.2741, 0.9608, 0.9893], ["Ge", 0.978, 0.7839, 0.9981], ["Ge", 0.2403, 0.4857, 0.0037], ["Ge", 0.5247, 0.228, 0.0041], ["Ge", 0.749, 0.9973, 0.9986], ["Ge", 0.4895, 0.7686, 0.0023], ["Ge", 0.7622, 0.4631, 0.9952], ["O", 0.7187, 0.2406, 0.8967], ["O", 0.6378, 0.2404, 0.4849], ["Dy", 0.1385, 0.3255, 0.7201], ["O", 0.8621, 0.8797, 0.9853], ["Dy", 0.6315, 0.0431, 0.6546], ["O", 0.5699, 0.3711, 0.6808], ["O", 0.2449, 0.7545, 0.6232], ["O", 0.0291, 0.1281, 0.8816], ["O", 0.9927, 0.877, 0.621], ["O", 0.257, 0.5295, 0.5495], ["O", 0.5075, 0.3908, 0.8307], ["O", 0.5705, 0.502, 0.4993], ["Dy", 0.0995, 0.018, 0.6483], ["O", 0.3003, 0.5019, 0.631], ["O", 0.092, 0.7671, 0.5592], ["O", 0.9909, 0.02, 0.7909], ["O", 0.7879, 0.3136, 0.7628], ["O", 0.2876, 0.0179, 0.6581], ["Ti", 0.3347, 0.6265, 0.7496], ["O", 0.1474, 0.6409, 0.7397], ["Ti", 0.6144, 0.9896, 0.8343], ["O", 0.5256, 0.6819, 0.6421], ["O", 0.763, 0.9629, 0.5593], ["O", 0.8427, 0.7336, 0.5954], ["O", 0.2888, 0.2054, 0.9015], ["O", 0.8713, 0.2023, 0.5336], ["Dy", 0.3861, 0.3514, 0.6629], ["Dy", 0.8894, 0.5188, 0.6748], ["O", 0.0095, 0.6715, 0.6601], ["O", 0.2327, 0.0004, 0.9399], ["Ti", 0.8286, 0.9028, 0.6044], ["Ti", 0.0348, 0.1819, 0.5349], ["O", 0.7752, 0.694, 0.6831], ["O", 0.232, 0.3585, 0.7986], ["Ti", 0.6874, 0.6843, 0.6365], ["O", 0.4664, 0.1633, 0.657], ["O", 0.1577, 0.6105, 0.8765], ["Dy", 0.1927, 0.6115, 0.6714], ["O", 0.8409, 0.0132, 0.6461], ["Dy", 0.9088, 0.8331, 0.698], ["O", 0.3135, 0.5651, 0.8224], ["O", 0.6901, 0.3442, 0.5507], ["O", 0.289, 0.4718, 0.719], ["Dy", 0.5824, 0.8582, 0.5582], ["Ti", 0.0728, 0.6174, 0.9245], ["O", 0.0207, 0.3587, 0.5245], ["O", 0.3478, 0.7201, 0.7036], ["Dy", 0.3419, 0.9931, 0.8791], ["O", 0.882, 0.8724, 0.4751], ["O", 0.717, 0.1535, 0.7043], ["Dy", 0.885, 0.2063, 0.6374], ["Dy", 0.6693, 0.3722, 0.6214], ["O", 0.9543, 0.5287, 0.9188], ["Ti", 0.1823, 0.447, 0.84], ["O", 0.8295, 0.9594, 0.7362], ["O", 0.4925, 0.9608, 0.6981], ["Dy", 0.1636, 0.9022, 0.7659], ["Ti", 0.919, 0.4007, 0.7862], ["O", 0.4957, 0.2016, 0.5509], ["O", 0.8491, 0.3786, 0.4744], ["O", 0.0803, 0.9152, 0.7048], ["Ti", 0.4452, 0.5052, 0.8608], ["O", 0.6834, 0.8558, 0.6261], ["O", 0.3086, 0.3764, 0.9729], ["O", 0.7456, 0.6951, 0.9134], ["O", 0.7198, 0.9024, 0.8614], ["O", 0.8198, 0.5323, 0.5339], ["O", 0.3184, 0.7677, 0.7849], ["Dy", 0.4177, 0.5926, 0.588], ["O", 0.4656, 0.5598, 0.7596], ["O", 0.0112, 0.7601, 0.9437], ["Ti", 0.6854, 0.6004, 0.5242], ["O", 0.3041, 0.4233, 0.8816], ["Ti", 0.0302, 0.6399, 0.7756], ["Ti", 0.3804, 0.341, 0.9245], ["Dy", 0.8333, 0.8564, 0.9126], ["Dy", 0.6755, 0.2853, 0.8215], ["Dy", 0.8906, 0.1342, 0.7427], ["O", 0.2037, 0.2255, 0.5159], ["O", 0.7383, 0.0103, 0.9421], ["O", 0.1066, 0.7503, 0.8108], ["Dy", 0.3693, 0.1136, 0.5962], ["O", 0.2725, 0.2662, 0.6177], ["O", 0.3956, 0.8687, 0.9772], ["O", 0.5424, 0.0617, 0.8904], ["O", 0.7084, 0.104, 0.8141], ["O", 0.704, 0.1809, 0.6116], ["O", 0.7156, 0.4767, 0.9429], ["O", 0.4062, 0.3595, 0.4847], ["Dy", 0.4616, 0.8852, 0.7642], ["O", 0.0436, 0.5061, 0.8113], ["O", 0.6936, 0.7361, 0.4952], ["O", 0.2394, 0.7422, 0.5098], ["O", 0.3135, 0.2381, 0.7152], ["O", 0.0546, 0.5698, 0.584], ["O", 0.0856, 0.3517, 0.8769], ["O", 0.0358, 0.0473, 0.5042], ["Dy", 0.408, 0.3779, 0.7685], ["Dy", 0.8812, 0.3654, 0.9042], ["O", 0.0543, 0.2536, 0.9548], ["Dy", 0.1551, 0.4015, 0.5978], ["O", 0.4996, 0.4184, 0.5832], ["O", 0.5014, 0.2398, 0.9477], ["O", 0.4535, 0.9822, 0.8221], ["Ti", 0.6347, 0.1379, 0.9256], ["O", 0.0809, 0.4337, 0.6656], ["O", 0.8694, 0.3553, 0.9812], ["Ti", 0.0421, 0.0082, 0.8449], ["O", 0.0572, 0.5643, 0.4898], ["O", 0.1921, 0.9816, 0.8344], ["O", 0.3139, 0.8052, 0.8742], ["O", 0.6128, 0.6609, 0.5684], ["O", 0.5661, 0.278, 0.7605], ["Ti", 0.1324, 0.2249, 0.9057], ["O", 0.9251, 0.5142, 0.7449], ["O", 0.8878, 0.3672, 0.598], ["O", 0.3134, 0.0029, 0.7456], ["O", 0.5486, 0.6201, 0.8694], ["O", 0.8013, 0.3479, 0.6766], ["O", 0.6402, 0.1327, 0.9903], ["O", 0.551, 0.6824, 0.9629], ["O", 0.0173, 0.1679, 0.6884], ["O", 0.5035, 0.9757, 0.6046], ["O", 0.044, 0.1647, 0.5912], ["O", 0.239, 0.9735, 0.5792], ["Ti", 0.1366, 0.6177, 0.5345], ["O", 0.9223, 0.7507, 0.7618], ["Ti", 0.8548, 0.3737, 0.5438], ["Ti", 0.9964, 0.7168, 0.6042], ["O", 0.0101, 0.2853, 0.7688], ["O", 0.5801, 0.9908, 0.507], ["O", 0.4051, 0.7833, 0.5698], ["Dy", 0.4106, 0.8343, 0.6497], ["Dy", 0.6898, 0.134, 0.5422], ["Ti", 0.2454, 0.7135, 0.8395], ["Ti", 0.6259, 0.608, 0.9205], ["Ti", 0.2472, 0.825, 0.5691], ["Dy", 0.8271, 0.8862, 0.7986], ["O", 0.9505, 0.8907, 0.86], ["O", 0.8379, 0.3854, 0.8378], ["O", 0.1559, 0.5695, 0.9699], ["O", 0.4892, 0.4544, 0.9157], ["Ti", 0.674, 0.2963, 0.7179], ["O", 0.7424, 0.5395, 0.6281], ["O", 0.6356, 0.8905, 0.7877], ["Ti", 0.5328, 0.3413, 0.5335], ["Ti", 0.3717, 0.0836, 0.6992], ["O", 0.3991, 0.8738, 0.4754]]}, "definitions": "The barrier for holes is the channel's valence edge less the insulator's, and that for electrons is the insulator's conduction edge less the channel's. By our own rule, the glass's valence edge passes over one filled level for every 20 anions, which in oxides usually puts it 0.2 to 0.7 eV under the highest, and with nitrogen can put it further. Its conduction edge passes over up to as many empty levels that are spread over fewer than ten atoms.", "notes_on_the_results": {"caveats": ["The channel has next to no gap in this calculation, and any that the real one has would lower the barrier for electrons."]}, "run_times": ["r²SCAN and HSE06 on the channel's crystal in our DFT code (8 atoms): 55 s on 16 vCPUs (Intel Xeon).", "melt, quench and vibrations of the glass with PET-MAD, 6 runs (99 atoms): 981 to 2,025 s each on 4 vCPUs (AMD EPYC, Intel Xeon).", "r²SCAN relaxation of the glass in our DFT code, 6 runs (99 atoms): 337 to 877 s each on 16 vCPUs (Intel Xeon).", "levels of the glass in our DFT code, once with HSE06 and twice with dielectric-dependent PBE0, 6 runs (99 atoms): 221 to 530 s each on 16 vCPUs (AMD EPYC, Intel Xeon).", "melt and quench of the insulator on the channel with PET-MAD, 10 runs (236 atoms): 574 to 1,165 s each on 16 vCPUs (AMD EPYC, Intel Xeon).", "r²SCAN relaxation of the stack in our DFT code, 10 runs (236 atoms): 508 to 1,145 s each on 16 vCPUs (Intel Xeon)."]}